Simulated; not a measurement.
{"formula": "Ca3AgZn", "space_group": "P2_1/m", "property": "orbital make-up of the electronic states", "method": {"name": "r²SCAN, with Löwdin's projections of the states", "program": "our DFT code", "known_error": "In our tests on 61 crystals, our DFT code and VASP agreed within 0.05 eV on a centre and 1 point on a share nine times in ten, but another choice of orbitals often changes a share by 10 to 60% of itself, and typically moves a centre by 0.1 eV, or by 0.3 for an early metal's d and 0.7 for a metal's p."}, "notes": ["Our DFT code projects the states on free atoms' orbitals, made orthogonal by Löwdin's method, and our own script averages over energy, so counts and shares are approximate.", "A shell's centre is the mean energy of the middle 80% of its filled states, over all its element's atoms, and its marks are the means around their 10% and 90% points. Its count includes its share of the bonds, so a formally empty shell has one too.", "In our tests against measurement (in arXiv:1505.05245 and arXiv:2007.11150), r²SCAN put the d states of Zn and Cd 1.6 to 3.2 eV too high.", "Energies are from the Fermi level, and states are counted down to −12 eV, or −17 for Zn 3d. A shell may have gaps between its marks, so its centre is a mean and needn't be a level. Weight in a distant band can pull a mark far out, and the centre too.", "Densities of states are of both spins, and are converged to about 5%, except beside narrow peaks and in dips. Those at the Fermi level are averaged over about 0.1 eV, so beside a steep edge they take in its tail.", "The empty d shell of Ca is projected on for the shares, and not for the counts.", "The d shell of Ca is wide enough to take in part of the neighbours' states, so its weight at the Fermi level can be too high."], "caution": "Some of these results are doubtful; see the notes after them.", "values": {"filled_shells": {"Ag 4d": {"electrons_per_atom": 9.9, "centre_eV": -5.03, "lower_mark_eV": -5.1, "upper_mark_eV": -4.9}, "Zn 3d": {"electrons_per_atom": 10.0, "centre_eV": -7.41, "lower_mark_eV": -7.8, "upper_mark_eV": -7.1}}, "states_at_the_fermi_level_per_eV_per_atom": 0.65, "mean_states_per_eV_per_atom_in_ranges_from_the_fermi_level": {"−1.5 to 0 eV": 0.5, "−0.3 to 0 eV": 0.64, "0 to 0.3 eV": 0.79, "0 to 1.5 eV": 0.91}, "shares_at_the_fermi_level_percent": {"Ca 3d": 53, "Ag 4d": 1, "the rest": 46}, "states_at_the_fermi_level_per_eV_per_atom_of_its_element": {"Ca 3d": 0.57, "Ag 4d": 0.021, "Zn 3d": 0.006}}, "structure": {"cell": {"a": 8.356, "b": 4.249, "c": 8.759, "beta": 110.21}, "sites": [["Ca", "2e", 0.0863, 0.25, 0.223], ["Ca", "2e", 0.3124, 0.25, 0.927], ["Ca", "2e", 0.6409, 0.25, 0.4117], ["Ag", "2e", 0.6381, 0.25, 0.7994], ["Zn", "2e", 0.0526, 0.25, 0.5748]], "relaxed_in": "r²SCAN", "starting_structure": "a calculated one from the Alexandria database"}, "ground_state": {"method": "r²SCAN", "program": "our DFT code", "energy_above_hull_meV_per_atom": 13, "magnetic_order": "none"}, "notes_on_the_results": {"notes": ["Within 1.5 eV of the Fermi level the density of states, per eV and atom and averaged over about 0.1 eV, is highest (1.04) at +0.75 eV. Within 1.5 eV of the Fermi level it is lowest (0.28) at −1.10 eV.", "The rest of the states lies in shells that aren't named, such as most elements' outer s, or in no orbital, as between the atoms. At the Fermi level it is so large that the named shells are a poor description. Most metals' empty p shells aren't projected on, so their neighbours' counts and shares take in part of that weight."]}, "run_times": {"this_property": ["Our DFT code, r²SCAN single point with density of states, 2 runs (10 atoms, 225 k-points, 1,152-point k-mesh for the density of states): 44 to 48 s each on 16 vCPUs (AMD EPYC).", "Of these, the runs added for the analysis of the shells (methods run: r²SCAN) used 12 vCPU-minutes.", "Of these, the runs added for the analysis of the Fermi level (methods run: r²SCAN) used 13 vCPU-minutes.", "A calculation may also rest on runs that weren't added for it."]}}